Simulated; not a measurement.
{"formula": "YZr3", "space_group": "Cmcm", "property": "electric field gradients and quadrupole couplings", "method": {"name": "r²SCAN", "program": "dft", "known_error": "In our tests on 74 crystals, 83 quadrupole couplings of various elements lay typically 10% from the measured ones, and within 25% four times in five, though small ones can be far off."}, "notes": ["The gradients are for atoms at rest. Vzz is the tensor's principal value of largest size. A coupling is the size of eQVzz/h, for the isotope's tabulated quadrupole moment Q (Stone, IAEA, INDC(NDS)-0833, 2021). A site's number counts its element's sites in the structure's order."], "caution": "Some of these results are doubtful; see the notes after them.", "structure": {"cell": {"a": 6.708, "b": 11.568, "c": 5.221}, "sites": [["Y", "4c", 0, 0.0871, 0.25], ["Zr", "4c", 0, 0.5824, 0.25], ["Zr", "8g", 0.2401, 0.3316, 0.25]], "relaxed_in": "r²SCAN", "starting_structure": "a calculated one from the Open Quantum Materials Database"}, "values": {"sites": {"Y": {"Vzz_1e21_V_per_m2": 8.11, "asymmetry": 0.32}, "Zr1": {"Vzz_1e21_V_per_m2": -3.96, "asymmetry": 0.36, "Vzz_axis": "along b", "isotope": "91Zr", "quadrupole_coupling_size_MHz": 16.9, "highest_NQR_line_MHz": 4.94}, "Zr2": {"Vzz_1e21_V_per_m2": -6.33, "asymmetry": 0.67, "Vzz_axis": "at 38° to its shortest bond (to Zr)", "isotope": "91Zr", "quadrupole_coupling_size_MHz": 26.9, "highest_NQR_line_MHz": 7.53}}}, "ground_state": {"method": "r²SCAN", "program": "dft", "energy_above_hull_meV_per_atom": 80, "magnetic_order": "none"}, "notes_on_the_results": {"notes": ["At Y, a coarser mesh of k-points may change the gradient by up to a quarter, or by 0.04 × 10²¹ V/m² where it is small."]}, "run_times": {"this_property": ["r²SCAN single point with electric field gradients, 2 runs (8 atoms): 8 s (1,000 k-points) and 22 s (1,920 k-points) on 16 vCPUs."]}}